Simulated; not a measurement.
{"formula": "CaMg14TiO16", "space_group": "Pmmm", "property": "magnetic ground state among collinear orders", "method": {"name": "r²SCAN+U (U = 1.4 eV on Ti)", "program": "dft", "known_error": "On oxides and halides with a U in our tests, it told rightly whether a magnet has a net moment or is an antiferromagnet in 158 of 184, missed measured ordered moments by 0.3 μB on average, and gave an order to 10 of 11 that really have none. Its competing phases and elements may have used any of our builds. Put on one zero, their energies agreed within 0.13 meV per atom in nine of ten, but about one magnetic run in fifty ended in another state."}, "notes": ["The moments are spins alone, and a site's is that within a sphere whose radius is about 0.4 of its atom's shortest bond.", "In our tests on oxides, the gap in r²SCAN with a U missed measured ones by 0.5 eV on average, and was about as often too wide as too narrow."], "caution": "Some of these results are doubtful; see the notes after them.", "values": {"magnetic_order": "antiferromagnetic", "kind_of_order_is_decided_in_this_method": true, "net_moment_μB_per_formula_unit": 0.0, "site_moments_μB": {"Ti": [1.27, -1.27]}, "list_of_orders": [{"order": "the ground state's order (spins opposed in all of the Ti–Ti pairs at 4.28 Å and half at 8.54 Å)", "energy_meV_per_magnetic_atom": -33}, {"order": "spins opposed in all of the Ti–Ti pairs at 4.28 Å and all at 8.54 Å", "energy_meV_per_magnetic_atom": -33}, {"order": "spins opposed in all of the Ti–Ti pairs at 4.28 Å and none at 8.54 Å", "energy_meV_per_magnetic_atom": -32}, {"order": "spins opposed in none of the Ti–Ti pairs at 4.28 Å and all at 8.54 Å", "energy_meV_per_magnetic_atom": -0.2}, {"order": "parallel spins", "energy_meV_per_magnetic_atom": 0}]}, "structure": {"cell": {"a": 4.278, "b": 8.544, "c": 8.547}, "sites": [["Ca", "1a", 0, 0, 0], ["Mg", "1e", 0, 0.5, 0], ["Mg", "1g", 0, 0.5, 0.5], ["Mg", "2o", 0.5, 0.2568, 0], ["Mg", "2p", 0.5, 0.253, 0.5], ["Mg", "2s", 0.5, 0, 0.2515], ["Mg", "2t", 0.5, 0.5, 0.2508], ["Mg", "4u", 0, 0.255, 0.2532], ["Ti", "1c", 0, 0, 0.5], ["O", "1b", 0.5, 0, 0], ["O", "1d", 0.5, 0, 0.5], ["O", "1f", 0.5, 0.5, 0], ["O", "1h", 0.5, 0.5, 0.5], ["O", "2m", 0, 0.2642, 0], ["O", "2n", 0, 0.2622, 0.5], ["O", "2q", 0, 0, 0.2573], ["O", "2r", 0, 0.5, 0.2508], ["O", "4v", 0.5, 0.2494, 0.2501]], "relaxed_in": "r²SCAN+U (U = 1.4 eV on Ti)", "starting_structure": "a calculated one from the Alexandria database"}, "ground_state": {"method": "r²SCAN+U", "program": "dft", "energy_above_hull_meV_per_atom": 70}, "notes_on_the_results": {"notes": ["By their coarse meshes of k-points, the list's energies can be several meV off.", "The lowest calculated mixture of competing phases rests on the fitted energy of Ti, with which that metal's compounds are usually off by 0.1 eV for each of its atoms, and seldom by over 0.3. Alloys and other metal-rich compounds of Ti are left out in r²SCAN+U, and one of them might lower the mixture.", "Spins are opposed in all of the Ti–Ti pairs at 4.28 Å. The spins form alternating (101) layers, 3.8 Å apart. The pairs that O bridges at over 140° are Ti–O–Ti at 4.28 Å (180°), all opposed.", "This is the lowest state found from nine collinear starts. The list's distances and energies, per Ti, are from rougher runs with fewer k-points, on the structure relaxed from parallel spins. With the two compared states relaxed and with the full k-points, this state lies 33 meV per Ti below parallel spins. The list leaves out further states, from −0.2 up.", "The electrons with a U may settle in several states, and this is the lowest that a search found in this cell."]}}